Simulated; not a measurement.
{"formula": "C10H13BrO4S", "space_group": "P-1", "property": "relaxed structure and formation energy", "method": {"name": "r²SCAN+rVV10", "program": "dft", "known_error": "On molecular and organic crystals with hydrogen in our tests, none with a Hubbard U, it put 14 formation energies 0.1 eV per atom below their measured enthalpies, and made volumes 5% too small, on average. Its competing phases and elements may have used any of our builds. Put on one zero, their energies agreed within 0.13 meV per atom in nine of ten, but about one magnetic run in fifty ended in another state."}, "notes": ["The hull is built from a list of measured and predicted phases of these elements, in the same method. Most of those were relaxed by a learned potential and then loosely by DFT, which in a few left the potential's cell as it was.", "The formation energy leaves out zero-point energy, which matters with so much hydrogen.", "The cohesive energy is relative to free atoms, and not to free molecules.", "An organic compound can lie far above the hull and still keep, since its bonds change only over high barriers.", "The groups are judged by their atoms' distances, and leave out bonds to metals.", "A label such as C1 counts that element's sites, in the structure's order.", "The formation energy is relative to graphite, H₂ molecules, O₂ molecules, orthorhombic S₈ and solid Br₂.", "Our list of phases has no other structure of this formula, so none was compared.", "In a crystal of molecules, the gap in r²SCAN+rVV10 was typically 35 to 45% narrower than by G₀W₀ in our tests."], "structure": {"cell": {"a": 6.123, "b": 9.115, "c": 10.342, "alpha": 92.66, "beta": 94.6, "gamma": 102.33}, "sites": [["C", "2i", 0.0157, 0.2019, 0.3138], ["C", "2i", 0.0256, 0.2445, 0.0795], ["C", "2i", 0.0906, 0.7605, 0.0561], ["C", "2i", 0.132, 0.7977, 0.8151], ["C", "2i", 0.2911, 0.7872, 0.5487], ["C", "2i", 0.2814, 0.6837, 0.058], ["C", "2i", 0.3271, 0.8414, 0.4147], ["C", "2i", 0.3199, 0.7086, 0.8202], ["C", "2i", 0.3273, 0.6278, 0.5571], ["C", "2i", 0.3804, 0.6586, 0.9516], ["H", "2i", 0.0317, 0.2911, 0.8787], ["H", "2i", 0.1168, 0.3603, 0.1083], ["H", "2i", 0.1478, 0.1737, 0.0824], ["H", "2i", 0.1514, 0.8775, 0.0956], ["H", "2i", 0.2119, 0.7664, 0.3423], ["H", "2i", 0.2293, 0.5528, 0.4778], ["H", "2i", 0.2973, 0.9548, 0.4094], ["H", "2i", 0.3455, 0.6495, 0.15], ["H", "2i", 0.4029, 0.8637, 0.6216], ["H", "2i", 0.4737, 0.7732, 0.7859], ["H", "2i", 0.499, 0.8417, 0.3936], ["H", "2i", 0.506, 0.6309, 0.5554], ["H", "2i", 0.4776, 0.3949, 0.0433], ["O", "2i", 0.0038, 0.4949, 0.6949], ["O", "2i", 0.0612, 0.7924, 0.5695], ["O", "2i", 0.2094, 0.1921, 0.3106], ["O", "2i", 0.3823, 0.439, 0.7354], ["S", "2i", 0.2463, 0.546, 0.7038], ["Br", "2i", 0.2887, 0.0152, 0.8468]], "relaxed_in": "r²SCAN+rVV10", "before_relaxation": {"source": "a measured one from the Crystallography Open Database", "space_group": "P-1", "cell": {"a": 6.207, "b": 9.207, "c": 10.42, "alpha": 92.72, "beta": 94.19, "gamma": 101.62}, "sites": [["C", "2i", 0.0158, 0.2035, 0.3128], ["C", "2i", 0.0193, 0.2454, 0.0794], ["C", "2i", 0.1, 0.7619, 0.0544], ["C", "2i", 0.1328, 0.7971, 0.814], ["C", "2i", 0.2872, 0.7881, 0.547], ["C", "2i", 0.2888, 0.684, 0.053], ["C", "2i", 0.3167, 0.841, 0.413], ["C", "2i", 0.3205, 0.7084, 0.8158], ["C", "2i", 0.3248, 0.6303, 0.5547], ["C", "2i", 0.3834, 0.6579, 0.9465], ["H", "2i", 0, 0.286, 0.886], ["H", "2i", 0.099, 0.347, 0.104], ["H", "2i", 0.126, 0.185, 0.085], ["H", "2i", 0.155, 0.871, 0.088], ["H", "2i", 0.214, 0.776, 0.349], ["H", "2i", 0.239, 0.566, 0.489], ["H", "2i", 0.295, 0.942, 0.41], ["H", "2i", 0.343, 0.661, 0.131], ["H", "2i", 0.387, 0.855, 0.611], ["H", "2i", 0.454, 0.765, 0.781], ["H", "2i", 0.454, 0.836, 0.396], ["H", "2i", 0.472, 0.635, 0.553], ["H", "2i", 0.5, 0.389, 0.052], ["O", "2i", 0.0139, 0.4981, 0.6936], ["O", "2i", 0.0596, 0.7926, 0.5699], ["O", "2i", 0.2058, 0.1956, 0.3083], ["O", "2i", 0.3878, 0.4448, 0.7301], ["S", "2i", 0.2502, 0.5492, 0.7007], ["Br", "2i", 0.2825, 0.0099, 0.8451]]}}, "values": {"formation_energy_eV_per_atom": -0.299, "energy_above_hull_meV_per_atom": 228, "cohesive_energy_eV_per_atom": 4.55, "band_gap_eV": 3.92, "gap_is_direct": true, "least_direct_gap_eV": 3.92, "density_g_per_cm3": 1.83, "volume_Å3_per_atom": 9.67, "magnetic_order": "none", "covalent_groups_of_non_metals_per_formula_unit": {"C10H13BrO4S": 1}, "dimensions_of_bonding": 0, "is_polar": false, "nearest_neighbours_Å": {"C–H": 1.08, "C–O": 1.21, "C–C": 1.33, "O–S": 1.44, "C–Br": 2.01}, "neighbours": {"C1": "2 O at 1.21 and 1.33 Å (117° apart) and 1 C at 1.55 Å", "C2 and C3": "2 H at 1.09 to 1.10 Å (105 to 107° apart) and 2 C at 1.48 to 1.52 Å (C–C–C 112 to 115°)", "C4": "3 C (1 at 1.52, 1 at 1.54 and 1 at 1.55 Å) and 1 Br at 2.01 Å", "C5": "1 H at 1.09 Å, 1 O at 1.45 Å and 2 C at 1.51 and 1.52 Å", "C6": "1 H at 1.08 Å and 2 C at 1.33 and 1.48 Å (C–C–C 122°)", "C7": "3 H at 1.09 Å and 1 C at 1.51 Å", "C8": "1 H at 1.09 Å, 2 C at 1.50 and 1.54 Å (C–C–C 115°) and 1 S at 1.82 Å", "C9": "2 H at 1.09 Å (111° apart), 1 C at 1.52 Å and 1 S at 1.78 Å (C–C–S 113°)", "C10": "1 H at 1.08 Å and 2 C at 1.33 and 1.50 Å (C–C–C 125°)", "H1, H2, H3, H4, H5, H6, H7, H8, H9, H10, H11, H12 and H13": "1 C at 1.08 to 1.10 Å", "O1 and O4": "1 S at 1.44 to 1.45 Å", "O2": "2 C at 1.33 and 1.45 Å (124° apart)", "O3": "1 C at 1.21 Å", "S": "2 O at 1.44 and 1.45 Å (118° apart) and 2 C at 1.78 and 1.82 Å", "Br": "1 C at 2.01 Å"}, "lowest_mixture_of_other_formulas": [{"formula": "(H3O)Br·3H2O", "space_group": "P2_1", "share_of_atoms": 0.483, "formation_energy_eV_per_atom": -0.999, "structure_is_from": "the Materials Project"}, {"formula": "C", "share_of_atoms": 0.31}, {"formula": "CH4", "space_group": "I-43m", "share_of_atoms": 0.172, "formation_energy_eV_per_atom": -0.258, "structure_is_from": "the Materials Project"}, {"formula": "S", "share_of_atoms": 0.035}], "energy_above_that_mixture_meV_per_atom": 228}, "measured": ["Measured at 100 K: a = 6.207 Å, b = 9.207 Å, c = 10.420 Å, α = 92.72°, β = 94.19° and γ = 101.62° (Zeller et al., Acta Crystallographica E, 2004; COD 2203542). The relaxed volume is 3.4% smaller. In the measured cell, the relaxed fractional coordinates put every atom but H within 0.09 Å of its measured place, and every H within 0.28 Å. A measured place of H is often rough, above all where it was found with X-rays, which hardly see H and put it too near the atom that it is bonded to."], "notes_on_the_results": {"notes": ["DFT reaches this structure both by itself and after a learned potential has taken the relaxation's first steps. No distortion of lower symmetry was looked for, except any that an order of spins or orbitals brings, so the crystal may be unstable against one.", "The strongest bonds, judged by their lengths, form separate C₁₀H₁₃O₄SBr groups, and the shortest contact between those is H–H at 2.13 Å. Between atoms other than H it is C–O at 3.13 Å.", "No moments survive from a start with parallel spins.", "The band gap is direct, at a point near k = (0.26, −0.05, 0.13). Here k is in the reciprocal axes of the conventional cell."]}, "run_times": {"relaxation_and_ground_state": ["The learned potential PET-MAD, first guess at the structure, which DFT may not use (58 atoms): 25 s on 4 vCPUs (Intel Xeon).", "r²SCAN+rVV10 single point, 2 runs (58 atoms, spin-polarised): 15 s (16 k-points) and 22 s (20 k-points) on 16 vCPUs (Intel Xeon).", "r²SCAN+rVV10 relaxation, 4 runs (58 atoms): from 20 s (12 k-points, 12 steps) to 52 s (16 k-points, 16 steps) on 16 vCPUs (Intel Xeon), summing to 2.1 min.", "r²SCAN+rVV10 single point with band energies, 3 runs (58 atoms, 24 k-points): from 14 s (bands at 15 k-points) to 30 s (bands at 54 k-points) on 16 vCPUs (Intel Xeon), summing to 63 s.", "Together these used 61 vCPU-minutes."]}}